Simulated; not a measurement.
{"formula": "HgGa2TeS3", "space_group": "P1", "property": "band gap", "method": {"name": "HSE06, without phonons or spin–orbit coupling, but for the values that name the coupling", "program": "dft", "known_error": "In our tests on 150 semiconductors to which it gave 1 to 4 eV, HSE06 missed the measured gap by 0.3 eV on average, and was up to about 1 eV too narrow in ionic ones."}, "notes": ["The change that spin–orbit coupling makes to the gap is from HSE06 made self-consistent with it.", "In our tests on 16 gaps under 4 eV, HSE06 with the coupling was 0.2 eV narrower than measured on average, and it can be 1 eV narrower in an ionic crystal."], "structure": {"cell": {"a": 5.641, "b": 5.814, "c": 6.498, "alpha": 113.61, "beta": 113.58, "gamma": 92.32}, "sites": [["Hg", "1a", 0, 0, 0], ["Ga", "1a", 0.5015, 0.4827, 0.9919], ["Ga", "1a", 0.7597, 0.2672, 0.511], ["Te", "1a", 0.3874, 0.8505, 0.3039], ["S", "1a", 0.1259, 0.1492, 0.7278], ["S", "1a", 0.6049, 0.5872, 0.7299], ["S", "1a", 0.8544, 0.3882, 0.2528]], "relaxed_in": "r²SCAN+rVV10", "starting_structure": "a calculated one from the Open Quantum Materials Database"}, "values": {"band_gap_eV": 2.12, "gap_type": "direct", "valence_top_at": "Γ", "conduction_bottom_at": "Γ", "least_direct_gap_eV": 2.12, "band_gap_with_spin_orbit_eV": 2.06, "least_direct_gap_with_spin_orbit_eV": 2.06}, "ground_state": {"method": "r²SCAN+rVV10", "program": "dft", "energy_above_hull_meV_per_atom": 52, "band_gap_eV": 1.59, "band_gap_with_spin_orbit_eV": 1.54, "magnetic_order": "none"}, "run_times": {"this_property": ["HSE06 single point with band energies (7 atoms, 4×4×4 k-mesh, bands at 2 k-points): 25 s on 16 vCPUs (Intel Xeon).", "HSE06 single point (7 atoms, 3×3×3 k-mesh): 8 s on 16 vCPUs (Intel Xeon).", "HSE06+SOC single point (7 atoms, 3×3×3 k-mesh): 68 s on 16 vCPUs (Intel Xeon).", "Together these used 27 vCPU-minutes."]}}